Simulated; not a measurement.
{"formula": "Rb(H2SeO3)(HSeO3)", "space_group": "P2_12_12_1", "property": "a calculation that gave no result", "of": "a U for most anions' p and metals' d shells, and the gap", "method": {"name": "ACBN0, starting from the crystal as relaxed in r²SCAN", "program": "Octopus 16.4", "in_general": "ACBN0 gives most anions' p shells and most metals' filled or filling d shells a U, from their Hartree–Fock energy, self-consistently in PBEsol without spin–orbit coupling. Its orbitals aren't orthogonalised, which can change gaps by 1 eV. A magnet starts from its ground state's order, and its orbitals' states aren't searched. On 67 crystals, four magnetic, our tests missed measured gaps by 0.5 eV on average, and by up to 2.4. Our own scripts read the gaps from them."}, "notes": ["Its times may leave out other runs that it had begun."], "structure": {"cell": {"a": 5.941, "b": 6.268, "c": 17.84}, "sites": [["Rb", "4a", 0.016, 0.0224, 0.3341], ["H", "4a", 0.0269, 0.2485, 0.7174], ["H", "4a", 0.1502, 0.0416, 0.1375], ["H", "4a", 0.2275, 0.7041, 0.5158], ["Se", "4a", 0.0215, 0.9171, 0.9945], ["Se", "4a", 0.0378, 0.4476, 0.8557], ["O", "4a", 0.0276, 0.4461, 0.4129], ["O", "4a", 0.055, 0.72, 0.8311], ["O", "4a", 0.1742, 0.3234, 0.7879], ["O", "4a", 0.2053, 0.5654, 0.5444], ["O", "4a", 0.2389, 0.9025, 0.6773], ["O", "4a", 0.2437, 0.0721, 0.9769]], "relaxed_in": "r²SCAN", "starting_structure": "a measured one from the Crystallography Open Database"}, "notes_on_the_results": {"notes": ["The calculation was stopped at our limit on time or memory, which doesn't show that ACBN0 fails here."]}, "run_times": {"this_calculation": ["Octopus, PBEsol ACBN0 self-consistent DFT+U ground state, unfinished (48 atoms, 32 k-points, 36×38×106 real-space grid): 6.0 min on 60 vCPUs (Intel Xeon)."]}}